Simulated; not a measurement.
{"formula": "Sr2ZnSbAs", "space_group": "P2_1/m", "property": "orbital make-up of the electronic states", "method": {"name": "r²SCAN+rVV10, with Löwdin's projections of the states", "program": "our DFT code", "known_error": "In our tests on 61 crystals, our DFT code and VASP agreed within 0.05 eV on a centre and 1 point on a share nine times in ten, but another choice of orbitals often changes a share by 10 to 60% of itself, and typically moves a centre by 0.1 eV, or by 0.3 for an early metal's d and 0.7 for a metal's p."}, "notes": ["Our DFT code projects the states on free atoms' orbitals, made orthogonal by Löwdin's method, and our own script averages over energy, so counts and shares are approximate.", "A shell's centre is the mean energy of the middle 80% of its filled states, over all its element's atoms, and its marks are the means around their 10% and 90% points. Its count includes its share of the bonds, so a formally empty shell has one too.", "In our tests against measurement (in arXiv:1505.05245 and arXiv:2007.11150), r²SCAN put the d states of Zn and Cd 1.6 to 3.2 eV too high.", "Energies are from the valence-band top, and states are counted down to −17 eV. A shell may have gaps between its marks, so its centre is a mean and needn't be a level. Weight in a distant band can pull a mark far out, and the centre too.", "The shares of the highest filled and the lowest empty state are means over any states that are degenerate with them. Those within 0.3 eV can differ, since a flatter band nearby can outweigh that state.", "The rest of the states lies in shells that aren't named, such as most elements' outer s, or in no orbital, as between the atoms. Most metals' empty p shells aren't projected on, so their neighbours' counts and shares take in part of that weight.", "The empty d shell of Sr is projected on for the shares, and not for the counts.", "The d shell of Sr is wide enough to take in part of the neighbours' states, so its weight in the filled states can be too high.", "These states are calculated without spin–orbit coupling, which would split Sb 5p.", "The remaining notes are on the crystal's structure and ground state.", "Without spin–orbit coupling, a narrow gap in r²SCAN+rVV10 of a compound of Sb, Te, Hg or Tl can be too wide as well as too narrow."], "structure": {"cell": {"a": 7.617, "b": 4.459, "c": 9.41, "beta": 106.49}, "sites": [["Sr", "2e", 0.1884, 0.25, 0.3991], ["Sr", "2e", 0.2304, 0.25, 0.9683], ["Zn", "2e", 0.5075, 0.25, 0.7343], ["Sb", "2e", 0.6929, 0.25, 0.3028], ["As", "2e", 0.8269, 0.25, 0.8234]], "relaxed_in": "r²SCAN+rVV10", "starting_structure": "a calculated one from the Alexandria database"}, "values": {"filled_shells": {"Zn 3d": {"electrons_per_atom": 10.0, "centre_eV": -7.51, "lower_mark_eV": -7.7, "upper_mark_eV": -7.3}, "Sb 5s": {"electrons_per_atom": 1.8, "centre_eV": -9.22, "lower_mark_eV": -9.6, "upper_mark_eV": -6.1}, "Sb 5p": {"electrons_per_atom": 4.7, "centre_eV": -2.12, "lower_mark_eV": -4.3, "upper_mark_eV": -1.0}, "As 4s": {"electrons_per_atom": 1.8, "centre_eV": -10.21, "lower_mark_eV": -10.6, "upper_mark_eV": -7.3}, "As 4p": {"electrons_per_atom": 4.9, "centre_eV": -1.77, "lower_mark_eV": -3.6, "upper_mark_eV": -0.9}}, "shares_within_0.3_eV_of_the_valence_band_top_percent": {"As 4p": 45, "Sb 5p": 40, "Sr 4d": 9, "Zn 3d": 2, "Sb 5s": 1, "the rest": 3}, "shares_within_0.3_eV_of_the_conduction_band_bottom_percent": {"Sr 4d": 66, "As 4p": 4, "Sb 5p": 3, "the rest": 26}, "shares_of_the_highest_filled_state_percent": {"As 4p": 46, "Sb 5p": 45, "Sr 4d": 3, "Zn 3d": 2, "the rest": 3}, "shares_of_the_lowest_empty_state_percent": {"Sr 4d": 68, "As 4p": 2, "Sb 5p": 1, "As 4s": 1, "the rest": 28}}, "ground_state": {"method": "r²SCAN+rVV10", "program": "our DFT code", "energy_above_hull_meV_per_atom": 41, "magnetic_order": "none"}, "run_times": {"this_property": ["Our DFT code, r²SCAN+rVV10 single point with density of states, 2 runs (10 atoms, 112 k-points, 624-point k-mesh for the density of states): 33 to 34 s each on 16 vCPUs (AMD EPYC).", "Of these, the runs added for the analysis of the shells (methods run: r²SCAN+rVV10) used 8.8 vCPU-minutes.", "Of these, the runs added for the analysis of the band edges (methods run: r²SCAN+rVV10) used 9.1 vCPU-minutes.", "A calculation may also rest on runs that weren't added for it."]}}